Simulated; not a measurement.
{"material": "amorphous SiO₂/largely crystalline HfO₂ with an oxide layer of 50% Ca and 50% La", "family": "dipole layers between amorphous silica and largely crystalline hafnia", "design": {"dopant": "Ca", "codopant": "La", "share": 50}, "added_cations_1e14_per_cm2": {"Ca": 3.63, "La": 3.63}, "method": "Learned potentials made this structure. NEP89 quenched the two films, and PET-MAD relaxed them, and then, with every mass set to 25 u, melted the middle of the stack at 5000 K, held it at 3200 K for 4.5 ps, cooled it to 1400 K in 9 ps and then to 100 K, and relaxed it. r²SCAN at 500 eV (PAW, Γ point, dipole correction) then relaxed it for up to 12 steps, towards 0.12 eV/Å. Atoms tagged 0 stayed where the potentials put them, and those tagged 2 moved as one body. The undoped stacks' and crystalline oxides' values were calculated beforehand in the DFT code, with the same PAW files. A threshold shift is the vacuum step of a blank, which is the same stack with a layer of HfO₂, less this stack's.", "check_against_measurements": "This method missed its check: for six elements, differences between mean shifts were 0.32 V off, where 0.25 was allowed and predicting no change gives 0.44. That supports a large change's direction, and not its size. The other quantities are unchecked. No measured shift was compared for Ca.", "limits": "There is no silicon channel, gate metal or fixed charge, and the layer was put at the interface by hand. The potentials have no explicit long-range electrostatics. PET-MAD's energies favour large dipoles more than r²SCAN's do, so it probably exaggerates differences between layers. The slab's free faces can set its gap. The melt's height is fixed by an assumed volume for each oxide, which the added thickness mostly repeats.", "note": "This is one small glass. Its step scatters from glass to glass by 0.6 to 1.2 V, depending on the layer, so only the mean of many is a prediction. A state's shares are as the DFT code divides it among the atoms, and another division would give other shares.", "zero_of_the_shifts": "The blank only adds HfO₂ to HfO₂, which should shift nothing, yet its vacuum step lies 0.26 ± 0.05 V from that of the stack with no layer, for an unknown cause. So the zero of these shifts is unsure by about that much, and those from the blank were mostly more negative than the measured ones.", "threshold_shift_of_all_cells_V": {"mean": -0.722, "standard_error": 0.076, "cells": 127, "mean_from_the_stack_with_no_layer": -0.454}, "r2SCAN": {"vacuum_step_hafnia_less_silica_eV": -1.647, "slab_gap_eV": 3.227, "highest_filled_state_shares": {"Si": 0.04, "O": 0.93, "Hf": 0.0, "Ca": 0.03, "La": 0.0}, "lowest_empty_state_shares": {"Si": 0.0, "O": 0.48, "Hf": 0.52, "Ca": 0.0, "La": 0.0}, "threshold_shift_V": 0.487, "largest_force_left_eV_per_angstrom": 0.092, "dopants": {"Ca": {"effective_coordination_number": 5.13, "oxygen_bond_angstrom": 2.387, "share_of_its_oxygens_on_Si": 0.76, "share_of_its_oxygens_on_Hf": 0.48}, "La": {"effective_coordination_number": 5.46, "oxygen_bond_angstrom": 2.434, "share_of_its_oxygens_on_Si": 0.48, "share_of_its_oxygens_on_Hf": 0.62}}, "Si_O_Si_bridges": 40, "oxygens_on_one_Si": 16, "O_O_bonds": 0}, "structure_from_the_learned_potentials": {"cell_angstrom": [10.5, 10.5, 30.0], "elements": "Si Si O O Si O Si O Si Si O O O O O O Si O O Si O O Si O O O O O Si O O O O Si O O Si Si O O Si O Si Si O O Si Si O O O O O O Si O O O O O O O Si O O Si O Si Si O O Si O O O O O O Hf O Hf O O O Hf O O O O O O O Hf O O Hf O O O Hf O Hf Hf Hf Hf O Hf O Hf Hf O Hf O O O O O Hf O O Hf Hf O O Hf Hf O O O O O O O O O Hf Hf O O O Hf O Hf Hf O Ca La O Ca O O La O La La O O O Ca O Ca O", "tags": "010100001110000111011110010011111110011000011100010101100011100111101110222111122111211111221222111121221221211221212112212121111211122211211112111111111111111111", "positions_angstrom": [[4.026, 0.804, 6.439], [9.094, 3.946, 10.994], [7.85, 9.579, 5.592], [8.027, 6.778, 9.949], [6.425, 9.243, 6.35], [7.815, 1.216, 8.806], [9.622, 6.257, 6.268], [5.628, 2.714, 9.086], [1.445, 8.064, 10.089], [2.741, 2.735, 11.077], [0.098, 3.451, 14.169], [0.784, 2.546, 5.748], [5.471, 4.987, 5.799], [0.204, 5.222, 5.567], [9.85, 6.064, 7.886], [5.557, 7.759, 9.741], [6.938, 2.093, 9.85], [1.828, 9.566, 9.419], [6.724, 6.075, 7.86], [6.493, 6.56, 9.375], [1.593, 3.462, 11.994], [3.593, 3.896, 10.397], [0.422, 2.609, 12.832], [9.876, 7.841, 5.921], [8.093, 5.905, 5.758], [5.099, 9.816, 12.487], [2.8, 4.302, 5.687], [1.184, 4.244, 7.76], [8.784, 8.005, 10.71], [6.562, 1.202, 11.147], [1.459, 6.551, 9.304], [2.176, 1.696, 9.944], [9.632, 2.654, 11.838], [4.813, 4.098, 9.347], [5.741, 5.221, 10.028], [3.598, 0.368, 7.972], [8.024, 10.09, 8.716], [5.31, 5.672, 13.946], [9.316, 8.945, 14.792], [4.524, 2.376, 6.282], [1.084, 0.961, 6.051], [5.212, 10.276, 5.966], [9.383, 9.387, 6.162], [8.338, 10.245, 14.63], [6.358, 6.267, 12.79], [3.624, 1.918, 12.161], [1.238, 4.073, 6.148], [2.177, 0.593, 8.761], [4.113, 4.438, 7.94], [6.131, 1.589, 13.702], [6.049, 7.687, 5.952], [2.446, 8.078, 11.363], [2.629, 0.649, 5.57], [8.192, 9.433, 10.186], [8.009, 6.285, 12.959], [6.734, 9.429, 7.952], [9.28, 9.691, 7.768], [1.032, 0.646, 7.638], [7.839, 3.397, 10.176], [0.963, 1.135, 13.131], [10.374, 8.122, 10.518], [10.432, 10.447, 5.469], [4.257, 4.004, 6.382], [7.701, 10.225, 13.151], [10.258, 4.524, 10.025], [0.351, 8.312, 14.955], [0.816, 7.313, 13.8], [0.467, 5.274, 8.78], [6.304, 0.405, 12.572], [1.411, 9.531, 14.997], [0.169, 7.434, 16.343], [6.55, 6.152, 6.265], [5.469, 9.84, 23.719], [7.935, 8.421, 22.376], [2.92, 9.964, 23.832], [3.748, 0.727, 14.675], [2.38, 5.359, 19.344], [0.19, 1.304, 21.863], [4.326, 2.499, 13.97], [10.442, 9.992, 23.875], [9.771, 1.417, 23.522], [3.85, 5.781, 13.25], [0.143, 8.104, 21.778], [1.29, 10.276, 20.179], [9.538, 4.755, 23.389], [4.763, 4.356, 17.902], [8.506, 7.668, 12.282], [0.255, 4.948, 21.691], [9.063, 1.114, 15.134], [0.798, 2.859, 19.975], [3.031, 6.621, 23.76], [7.959, 4.569, 22.205], [2.393, 10.168, 18.582], [0.535, 3.08, 23.669], [8.404, 6.447, 23.85], [6.691, 10.025, 22.149], [10.167, 0.684, 17.764], [6.094, 1.348, 17.76], [5.291, 5.166, 21.706], [4.939, 6.283, 17.135], [5.499, 1.365, 21.913], [6.021, 8.299, 19.42], [4.174, 8.303, 23.27], [1.864, 3.076, 22.143], [8.178, 1.154, 17.198], [2.687, 8.33, 21.856], [1.576, 10.027, 22.226], [6.115, 3.423, 19.887], [4.226, 1.117, 23.523], [10.029, 1.105, 19.756], [4.858, 6.591, 19.271], [9.596, 8.096, 23.427], [0.344, 6.507, 23.731], [5.394, 8.335, 21.575], [2.764, 4.868, 21.915], [8.732, 4.697, 19.284], [5.752, 1.807, 24.531], [4.319, 4.695, 19.936], [7.401, 7.015, 20.427], [8.622, 3.027, 24.231], [6.9, 6.395, 22.332], [0.13, 4.708, 19.511], [8.01, 0.937, 22.801], [0.631, 4.712, 17.551], [4.294, 5.004, 23.424], [7.232, 4.003, 18.291], [4.27, 10.281, 19.056], [5.478, 8.26, 17.434], [7.98, 3.037, 16.664], [3.45, 3.081, 23.593], [0.11, 6.886, 19.31], [6.899, 5.722, 17.341], [7.277, 10.076, 15.897], [5.523, 6.833, 23.706], [2.704, 1.212, 22.001], [1.658, 6.531, 22.162], [5.391, 1.496, 19.71], [9.169, 9.971, 20.44], [5.982, 4.36, 24.211], [6.494, 10.227, 20.171], [1.486, 6.693, 17.696], [2.528, 1.05, 17.203], [9.09, 8.077, 19.973], [6.811, 2.874, 23.291], [2.909, 3.332, 15.119], [0.885, 1.143, 15.523], [4.906, 10.276, 16.441], [5.676, 4.12, 14.286], [7.983, 7.428, 16.302], [5.43, 6.689, 15.201], [8.34, 5.981, 14.487], [2.634, 3.402, 17.507], [2.934, 5.92, 16.494], [2.632, 10.013, 12.906], [1.771, 5.318, 14.24], [7.937, 8.476, 18.442], [3.677, 2.692, 19.796], [8.615, 4.977, 12.15], [4.639, 7.523, 11.618], [2.482, 8.399, 17.83], [8.175, 3.56, 14.477], [8.321, 1.927, 19.109]]}, "structure_after_r2SCAN": {"cell_angstrom": [10.5, 10.5, 30.0], "elements": "Si Si O O Si O Si O Si Si O O O O O O Si O O Si O O Si O O O O O Si O O O O Si O O Si Si O O Si O Si Si O O Si Si O O O O O O Si O O O O O O O Si O O Si O Si Si O O Si O O O O O O Hf O Hf O O O Hf O O O O O O O Hf O O Hf O O O Hf O Hf Hf Hf Hf O Hf O Hf Hf O Hf O O O O O Hf O O Hf Hf O O Hf Hf O O O O O O O O O Hf Hf O O O Hf O Hf Hf O Ca La O Ca O O La O La La O O O Ca O Ca O", "tags": "010100001110000111011110010011111110011000011100010101100011100111101110222111122111211111221222111121221221211221212112212121111211122211211112111111111111111111", "positions_angstrom": [[4.026, 0.804, 6.439], [9.092, 3.929, 10.961], [7.85, 9.579, 5.592], [8.047, 6.773, 9.931], [6.425, 9.243, 6.35], [7.815, 1.216, 8.806], [9.622, 6.257, 6.268], [5.628, 2.714, 9.086], [1.457, 8.05, 10.07], [2.747, 2.743, 11.04], [0.109, 3.406, 14.112], [0.784, 2.546, 5.748], [5.471, 4.987, 5.799], [0.204, 5.222, 5.567], [9.85, 6.064, 7.886], [5.588, 7.77, 9.724], [6.931, 2.087, 9.847], [1.836, 9.58, 9.444], [6.724, 6.075, 7.86], [6.51, 6.561, 9.368], [1.594, 3.46, 11.955], [3.592, 3.914, 10.38], [0.422, 2.585, 12.761], [9.876, 7.841, 5.921], [8.093, 5.905, 5.758], [5.093, 9.777, 12.456], [2.8, 4.302, 5.687], [1.184, 4.244, 7.76], [8.802, 8.001, 10.694], [6.546, 1.204, 11.15], [1.464, 6.542, 9.291], [2.161, 1.713, 9.922], [9.628, 2.624, 11.78], [4.822, 4.103, 9.34], [5.745, 5.23, 10.023], [3.598, 0.368, 7.972], [8.024, 10.09, 8.716], [5.336, 5.619, 13.858], [9.306, 8.908, 14.728], [4.524, 2.376, 6.282], [1.084, 0.961, 6.051], [5.212, 10.276, 5.966], [9.383, 9.387, 6.162], [8.34, 10.214, 14.577], [6.387, 6.238, 12.724], [3.644, 1.916, 12.103], [1.238, 4.073, 6.148], [2.177, 0.593, 8.761], [4.113, 4.438, 7.94], [6.102, 1.5, 13.729], [6.049, 7.687, 5.952], [2.477, 8.039, 11.325], [2.629, 0.649, 5.57], [8.202, 9.429, 10.183], [8.032, 6.265, 12.922], [6.734, 9.429, 7.952], [9.28, 9.691, 7.768], [1.032, 0.646, 7.638], [7.821, 3.4, 10.165], [0.96, 1.108, 13.026], [10.39, 8.121, 10.503], [10.432, 10.447, 5.469], [4.257, 4.004, 6.382], [7.7, 10.187, 13.099], [10.262, 4.514, 10.013], [0.34, 8.284, 14.867], [0.806, 7.301, 13.697], [0.467, 5.274, 8.78], [6.296, 0.364, 12.552], [1.396, 9.504, 14.921], [0.163, 7.39, 16.242], [6.55, 6.152, 6.265], [5.361, 9.874, 23.642], [7.826, 8.454, 22.3], [2.811, 9.997, 23.756], [3.68, 0.716, 14.606], [2.312, 5.392, 19.272], [0.087, 1.338, 21.793], [4.323, 2.473, 13.911], [10.334, 10.025, 23.799], [9.662, 1.45, 23.446], [3.876, 5.729, 13.166], [0.03, 8.122, 21.702], [1.235, 10.305, 20.11], [9.429, 4.788, 23.313], [4.731, 4.357, 17.829], [8.537, 7.65, 12.261], [0.139, 4.988, 21.613], [9.079, 1.078, 15.07], [0.725, 2.894, 19.925], [2.922, 6.655, 23.683], [7.85, 4.602, 22.129], [2.3, 10.213, 18.479], [0.426, 3.114, 23.592], [8.295, 6.48, 23.774], [6.582, 10.059, 22.073], [10.162, 0.67, 17.722], [6.075, 1.4, 17.688], [5.198, 5.168, 21.638], [4.919, 6.279, 17.045], [5.39, 1.398, 21.837], [5.953, 8.312, 19.33], [4.066, 8.337, 23.194], [1.755, 3.11, 22.067], [8.186, 1.147, 17.121], [2.578, 8.364, 21.78], [1.467, 10.06, 22.149], [6.06, 3.417, 19.827], [4.117, 1.15, 23.447], [9.975, 1.132, 19.699], [4.83, 6.581, 19.191], [9.488, 8.129, 23.351], [0.235, 6.54, 23.655], [5.281, 8.361, 21.497], [2.656, 4.902, 21.839], [8.647, 4.689, 19.189], [5.643, 1.841, 24.454], [4.251, 4.714, 19.86], [7.331, 7.048, 20.363], [8.513, 3.06, 24.155], [6.792, 6.429, 22.256], [0.038, 4.73, 19.425], [7.901, 0.97, 22.725], [0.576, 4.717, 17.48], [4.185, 5.038, 23.348], [7.158, 3.963, 18.193], [4.183, 10.328, 18.934], [5.396, 8.264, 17.349], [7.989, 3.024, 16.583], [3.342, 3.114, 23.517], [0.035, 6.901, 19.228], [6.87, 5.708, 17.271], [7.285, 10.058, 15.848], [5.414, 6.866, 23.63], [2.596, 1.246, 21.925], [1.549, 6.564, 22.085], [5.312, 1.513, 19.632], [9.109, 9.994, 20.368], [5.874, 4.393, 24.134], [6.402, 10.236, 20.095], [1.456, 6.704, 17.639], [2.496, 1.092, 17.104], [9.021, 8.104, 19.901], [6.703, 2.907, 23.215], [2.923, 3.337, 15.045], [0.924, 1.14, 15.401], [4.894, 10.322, 16.365], [5.714, 4.071, 14.187], [8.006, 7.382, 16.252], [5.435, 6.627, 15.119], [8.349, 5.956, 14.45], [2.578, 3.431, 17.429], [2.904, 5.936, 16.436], [2.618, 9.977, 12.819], [1.776, 5.31, 14.144], [7.864, 8.498, 18.371], [3.601, 2.718, 19.706], [8.645, 4.957, 12.126], [4.657, 7.49, 11.574], [2.396, 8.435, 17.777], [8.2, 3.542, 14.418], [8.278, 1.931, 19.026]]}, "run_times": ["melt and quench of 2 cells with the learned potential PET-MAD, 64 runs (162 atoms): 2,109 to 5,651 s each on 4 vCPUs (AMD EPYC, Intel Xeon).", "r²SCAN relaxation, 128 runs (162 atoms): 99 to 1,797 s each on 16 vCPUs (AMD EPYC, Intel Xeon).", "HSE06 single point, 4 runs (162 atoms): 420 to 709 s each on 16 vCPUs (AMD EPYC)."]}